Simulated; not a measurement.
{"title": "On β-ZrF₄(-111), one Zr atom takes 4 OCH₃ in exchange for the surface's halide", "sort": "ligand exchange", "process": "A model of a step in thermal atomic layer etching. Materials and reagents are varied systematically, so this pair needn't be a known or workable etch.", "surface": "β-ZrF₄(-111). The reacting atom is one of the top Zr atoms, chosen for its low coordination. It starts with 6 F as neighbours, of which 1 F is terminal.", "notation": "Each energy is that of its equation's right side less the left, so it's negative where energy is released. What isn't in square brackets is a gas.", "series": [{"series": "On fluorides and fluorinated surfaces, a metal atom takes 4 OCH₃ in exchange for the surface's halide", "what_changes": "the surface", "here": "β-ZrF₄(-111)"}, {"series": "On surfaces of ZrF₄, a metal atom takes 4 OCH₃ in exchange for the surface's halide", "what_changes": "the face or the site", "here": "β-ZrF₄(-111)"}, {"series": "On β-ZrF₄(-111), one Zr atom takes 4 of an anionic ligand in exchange for the surface's halide", "what_changes": "the ligand", "here": "OCH₃"}, {"series": "On β-ZrF₄(-111), one Zr atom takes one OCH₃ after another", "what_changes": "their number", "here": 4}, {"series": "On fluorides and fluorinated surfaces, a metal atom takes as many OCH₃ as its valence", "what_changes": "the surface", "here": "β-ZrF₄(-111)"}], "method": {"slab": "The slab was cut from the crystal, at r²SCAN+rVV10's lattice, as a stoichiometric and nonpolar one whose ending the learned potential PET-MAD chose. Both its sides were relaxed in r²SCAN+rVV10 before its lowest atoms were held. For this record DFT relaxed all but the 40 held atoms of the slab's 135 (Zr₂₇F₁₀₈), in a periodic cell of 12.59 by 15.35 Å at 112° (1.80 nm²) that is 30 Å high.", "dft": "Plane-wave PAW DFT in our DFT code, with a cutoff of 570 eV (around which the plane waves fade out), the Γ point alone, Gaussian smearing of 0.02 eV and a dipole correction. Each gas is one molecule in a box, at the same cutoff. Structures were converged on r²SCAN+rVV10's own forces, to 0.03 eV/Å unless a doubt says otherwise, by our optimiser, in which a learned potential only chooses the next point. Each energy is then a single point with a search for lower electronic states, magnetic ones included. The values in HSE06-D3(BJ), rev-vdW-DF2, RPBE and ωB97M-V are such single points on r²SCAN+rVV10's structures, and not those methods' own minima or saddles. RPBE has no dispersion term, so can put a state that dispersion binds, as it does a large adsorbed molecule, far too high.", "search": "Each changed surface was searched with the potential PET-MAD-S 1.6, learned from r²SCAN without spin, with D3(BJ) added, in 432 to 480 relaxations from random starts, short hot dynamics, ligands placed anew and hops of anions. Only forms in which every ligand is whole and bonded to the reacting atom, and no other metal atom has moved by over 1.6 Å, were counted. Those counts include a deeper search, from new starts and with more moves of anions, for the surface with 3 OCH₃ on its Zr atom and 3 F fewer, the surface with 4 OCH₃ on its Zr atom and 4 F fewer and the surface without its Zr atom and 4 F. The vacancy was also searched without the limit on moves, which gained 0.1 eV at most. Molecules' shapes and spins were searched with the learned potential OrbMol-v2. DFT relaxed the lowest one or few of each, and its own lowest is given. A lower form may exist.", "crystal": "The bulk crystal is ZrF₄ in the space group C2/c, relaxed in r²SCAN+rVV10, with a 3×3×4 mesh of k-points."}, "known_errors": ["This sort missed our check against the temperatures at which chlorosilanes and TiCl₄ begin to etch fluoride powders, which tests only an order. Over 17 cases, the energy of an atom's whole removal from one flat face in r²SCAN+rVV10 put 28 of 38 like pairs (74%) in the measured order, where the mark was 75% and chance gives 50%. Those cases rest on seven slabs, and no other ligand or sort of surface was tested.", "A search with twice the effort and another seed led DFT to a form of one of the changed surfaces over 0.1 eV lower in 11 of 46 repeated cases (by up to 1.33 eV). Those repeats were made without any deeper search. On halides, slabs with 1.5 to 2.1 times the atoms changed 12 cases' energies by 0.076 eV on average (2.1% of their mean size), and by at most 0.22. VASP, on the same structures and where it found the same total moments, changed 26 cases' energies by 0.035 eV on average (1.3% of their mean size), and by at most 0.18. A finer k-mesh changed 24 cases' energies by 0.007 eV on average (0.2% of their mean size), and by at most 0.08.", "With two or more ligands on the atom, one search alone can miss a far lower form. ", "Molecules and crystals passed our check of the changes between like cases, against measured or tabulated enthalpies, which include the vibrations that these energies lack. r²SCAN+rVV10's mean errors, with their shares of the enthalpies' mean size, were 0.17 eV (5%) for 19 sublimations of halides, 0.10 eV (9%) for 13 gaseous dimers and adducts, 0.31 eV (33%) for 9 gas reactions that each exchange two to four F for Cl (half of it from InF₃ alone) and 0.33 eV (35%) for 4 reactions that form gaseous acetylacetonates. In the first two groups its values mostly lie above the enthalpies. On r²SCAN+rVV10's structures the four shares were 4, 8, 50 and 52% in HSE06-D3(BJ); 11, 10, 39 and 46% in rev-vdW-DF2; 43, 42, 41 and 53% in RPBE; 4, 5, 35 and 24% in ωB97M-V.", "Energies are electronic ones, extrapolated to no smearing, with no zero-point, thermal or entropy terms and no spin–orbit coupling. They hold for this slab and coverage, and the slab's size wasn't varied for this case.", "These are differences between minima. No barrier was calculated, nor any decomposition of the ligands, and each gas is the one written molecule, though some would condense or form larger ones."], "values": [{"quantity": "energy to take up the last ligand from its acid", "definition": "[the surface with 3 OCH₃ on its Zr atom and 3 F fewer] + CH₃OH → [the surface with 4 OCH₃ on its Zr atom and 4 F fewer] + HF", "eV": {"r²SCAN+rVV10": 0.44, "HSE06-D3(BJ)": 0.46, "rev-vdW-DF2": 0.44, "RPBE": 0.91, "ωB97M-V": 0.43}, "agreement": "The 4 methods with dispersion agree on the sign, and span 0.03 eV, or 7% of r²SCAN+rVV10's value. RPBE, without dispersion, has the same sign as r²SCAN+rVV10."}, {"quantity": "energy for the atom to leave with its ligands", "definition": "[the surface with 4 OCH₃ on its Zr atom and 4 F fewer] → [the surface without its Zr atom and 4 F] + Zr(OCH₃)₄", "eV": {"r²SCAN+rVV10": 3.45, "HSE06-D3(BJ)": 2.96, "rev-vdW-DF2": 2.64, "RPBE": -0.02, "ωB97M-V": 3.42}, "agreement": "The 4 methods with dispersion agree on the sign, and span 0.81 eV, or 23% of r²SCAN+rVV10's value."}, {"quantity": "energy for the atom to leave as its plain halide", "definition": "[the starting surface] → [the surface without its Zr atom and 4 F] + ZrF₄", "eV": {"r²SCAN+rVV10": 2.75, "HSE06-D3(BJ)": 2.41, "rev-vdW-DF2": 2.02, "RPBE": 0.52, "ωB97M-V": 2.74}, "agreement": "The 4 methods with dispersion agree on the sign, and span 0.73 eV, or 27% of r²SCAN+rVV10's value. RPBE, without dispersion, has the same sign as r²SCAN+rVV10."}, {"quantity": "energy of the whole removal from this site", "definition": "[the starting surface] + 4 CH₃OH → [the surface without its Zr atom and 4 F] + Zr(OCH₃)₄ + 4 HF", "eV": {"r²SCAN+rVV10": 4.68, "HSE06-D3(BJ)": 4.15, "rev-vdW-DF2": 3.84, "RPBE": 2.65, "ωB97M-V": 4.58}, "agreement": "The 4 methods with dispersion agree on the sign, and span 0.84 eV, or 18% of r²SCAN+rVV10's value. RPBE, without dispersion, has the same sign as r²SCAN+rVV10."}, {"quantity": "energy of the whole removal from the bulk crystal", "definition": "[one Zr atom's share of the bulk crystal] + 4 CH₃OH → Zr(OCH₃)₄ + 4 HF", "eV": {"r²SCAN+rVV10": 4.53, "HSE06-D3(BJ)": 4.02, "rev-vdW-DF2": 3.7, "RPBE": 2.5, "ωB97M-V": 4.46}, "agreement": "The 4 methods with dispersion agree on the sign, and span 0.83 eV, or 18% of r²SCAN+rVV10's value. RPBE, without dispersion, has the same sign as r²SCAN+rVV10."}, {"quantity": "energy to take up the last ligand from another reagent", "definition": "[the surface with 3 OCH₃ on its Zr atom and 3 F fewer] + Si(CH₃)₃(OCH₃) → [the surface with 4 OCH₃ on its Zr atom and 4 F fewer] + SiF(CH₃)₃", "eV": {"r²SCAN+rVV10": -0.11, "HSE06-D3(BJ)": -0.05, "rev-vdW-DF2": -0.06, "RPBE": 0.3, "ωB97M-V": -0.08}, "agreement": "The 4 methods with dispersion agree on the sign, and span 0.06 eV, or 55% of r²SCAN+rVV10's value. RPBE, without dispersion, has the opposite sign to r²SCAN+rVV10."}, {"quantity": "energy of the whole removal from this site by that reagent", "definition": "[the starting surface] + 4 Si(CH₃)₃(OCH₃) → [the surface without its Zr atom and 4 F] + Zr(OCH₃)₄ + 4 SiF(CH₃)₃", "eV": {"r²SCAN+rVV10": 2.5, "HSE06-D3(BJ)": 2.12, "rev-vdW-DF2": 1.83, "RPBE": 0.19, "ωB97M-V": 2.52}, "agreement": "The 4 methods with dispersion agree on the sign, and span 0.69 eV, or 28% of r²SCAN+rVV10's value. RPBE, without dispersion, has the same sign as r²SCAN+rVV10."}], "notes": ["In the search for the surface with 3 OCH₃ on its Zr atom and 3 F fewer, the learned potential met a form 0.24 eV below its own lowest, in which a ligand was no longer bonded to the reacting atom, and which DFT didn't calculate. That form was passed over, so the state may be metastable.", "In the search for the surface with 4 OCH₃ on its Zr atom and 4 F fewer, the learned potential met a form 0.25 eV below its own lowest, in which a ligand was no longer bonded to the reacting atom, and which DFT didn't calculate. That form was passed over, so the state may be metastable."], "states": {"about": "All of these are r²SCAN+rVV10's, unless a key names another method. An atom's number is its place in the cell, and a bonded neighbour is any atom within about 1.3 times the sum of the covalent radii. A slab's gap and edges are those of the whole thin slab at its k-points, surface states and underside included, so they aren't the material's own. Where a molecule has no bound empty level, its LUMO is a state of its box. The dipole is the whole cell's, and is positive where its positive end is on top. Numbers differ from state to state. Positions are those of the reacting atom, its ligands and their bonded neighbours, or of the atoms around a vacancy, with the vacuum along +z.", "each": [{"state": "the starting surface", "formula": "Zr₂₇F₁₀₈", "bonded_neighbours_Å": {"Zr17": "F112 1.88, F49 1.99, F70 2.06, F61 2.09, F73 2.10, F77 2.11"}, "bonds_that_tie_it_to_the_surface_Å": {"Zr17": [1.99, 2.06, 2.09, 2.1, 2.11]}, "bader_charges_e": {"Zr17": 2.89}, "gap_eV": {"r²SCAN+rVV10": 5.53, "HSE06-D3(BJ)": 7.02}, "band_edges_from_the_vacuum_eV": {"r²SCAN+rVV10": {"highest_filled": -10.1, "lowest_empty": -4.57}, "HSE06-D3(BJ)": {"highest_filled": -11.23, "lowest_empty": -4.21}}, "dipole_e_Å": 0.5, "positions_Å": "Zr17 1.14 2.70 14.74; F49 -0.49 1.56 14.67; F61 -0.09 4.36 14.44; F70 2.49 1.14 14.52; F73 2.74 4.02 14.41; F77 0.91 2.79 12.64; F112 1.22 2.90 16.60"}, {"state": "the surface with 3 OCH₃ on its Zr atom and 3 F fewer", "formula": "Zr₂₇C₃H₉O₃F₁₀₅", "other_starts_relaxed_by_dft_lie_higher_by_eV": [0.02, 0.04, 0.14], "bonded_neighbours_Å": {"Zr17": "O133 1.89, O143 2.16, O138 2.20, F49 2.04, F61 2.10, F72 2.13"}, "bonds_that_tie_it_to_the_surface_Å": {"Zr17": [2.04, 2.1, 2.13]}, "ligands'_bonds_to_metal_atoms_Å": ["OCH₃: O133–Zr17 1.89", "OCH₃: O138–Zr14 2.15, O138–Zr17 2.20, C139–Zr14 2.73", "OCH₃: O143–Zr11 2.18, O143–Zr17 2.16"], "rise_from_its_starting_place_Å": 0.01, "bader_charges_e": {"Zr17": 2.78, "O133": -1.19, "O138": -1.21, "O143": -1.21, "sum over the ligands": -1.78}, "gap_eV": {"r²SCAN+rVV10": 4.34, "HSE06-D3(BJ)": 5.61}, "dipole_e_Å": 1.5}, {"state": "the surface with 4 OCH₃ on its Zr atom and 4 F fewer", "formula": "Zr₂₇C₄H₁₂O₄F₁₀₄", "other_starts_relaxed_by_dft_lie_higher_by_eV": [0.11, 0.3, 0.7], "bonded_neighbours_Å": {"Zr17": "O132 1.90, O147 2.12, O142 2.15, O137 2.22, F60 2.08, F71 2.18"}, "bonds_that_tie_it_to_the_surface_Å": {"Zr17": [2.08, 2.18]}, "ligands'_bonds_to_metal_atoms_Å": ["OCH₃: O132–Zr17 1.90", "OCH₃: O137–Zr14 2.15, O137–Zr17 2.22, C138–Zr14 2.72", "OCH₃: O142–Zr11 2.19, O142–Zr17 2.15", "OCH₃: O147–Zr5 2.33, O147–Zr17 2.12"], "rise_from_its_starting_place_Å": 0.03, "bader_charges_e": {"Zr17": 2.74, "O132": -1.19, "O137": -1.21, "O142": -1.21, "O147": -1.2, "sum over the ligands": -2.42}, "gap_eV": {"r²SCAN+rVV10": 4.24, "HSE06-D3(BJ)": 5.5}, "band_edges_from_the_vacuum_eV": {"r²SCAN+rVV10": {"highest_filled": -7.65, "lowest_empty": -3.41}, "HSE06-D3(BJ)": {"highest_filled": -8.53, "lowest_empty": -3.03}}, "dipole_e_Å": 1.63, "positions_Å": "Zr5 -2.61 0.75 13.92; Zr11 -1.74 5.13 13.32; Zr14 4.12 0.10 13.54; Zr17 1.09 2.68 14.77; F60 0.85 2.75 12.71; F71 2.76 4.04 14.40; O132 1.33 2.96 16.63; C133 1.68 3.44 17.90; H134 0.79 3.73 18.45; H135 2.20 2.66 18.45; H136 2.35 4.30 17.80; O137 2.71 1.16 14.77; C138 3.36 0.91 16.02; H139 4.19 0.19 15.90; H140 3.79 1.83 16.42; H141 2.67 0.44 16.73; O142 -0.08 4.48 14.60; C143 0.06 5.43 15.67; H144 -0.42 6.38 15.41; H145 -0.41 5.04 16.57; H146 1.12 5.64 15.85; O147 -0.60 1.41 14.90; C148 -0.51 0.62 16.12; H149 -1.00 1.15 16.93; H150 -0.99 -0.35 15.96; H151 0.53 0.40 16.36"}, {"state": "CH₃OH", "formula": "CH₄O", "bonded_neighbours_Å": {"H1": "O2 0.96"}, "bader_charges_e": {"H1": 0.56, "O2": -1.11}}, {"state": "HF", "formula": "HF", "bonded_neighbours_Å": {"H1": "F2 0.92"}, "bader_charges_e": {"H1": 0.72, "F2": -0.72}}, {"state": "the surface without its Zr atom and 4 F", "formula": "Zr₂₆F₁₀₄", "other_starts_relaxed_by_dft_lie_higher_by_eV": [0.15, 0.15, 0.18, 0.33], "bonded_neighbours_Å": {"F58": "Zr11 1.89", "F73": "Zr9 2.07, Zr12 2.27", "F67": "Zr14 1.88", "F107": "Zr10 1.88", "Zr11": "F58 1.89, F71 2.02, F105 2.02, F70 2.05, F44 2.08, F59 2.09", "Zr10": "F107 1.88, F55 2.07, F75 2.08, F56 2.09, F57 2.11, F52 2.13, F110 2.28", "Zr5": "F113 1.87, F95 1.99, F102 2.05, F40 2.07, F38 2.07, F94 2.14", "Zr12": "8 F at 2.07 to 2.27"}, "gap_eV": {"r²SCAN+rVV10": 5.57, "HSE06-D3(BJ)": 7.06}, "dipole_e_Å": 0.59, "positions_Å": "Zr5 -2.68 0.66 13.76; Zr10 4.08 5.87 13.94; Zr11 -1.80 5.21 13.11; Zr12 3.36 3.15 10.77; F58 -1.34 3.99 14.48; F67 3.82 1.12 14.95; F73 1.38 3.25 11.87; F107 3.25 5.22 15.50"}, {"state": "Zr(OCH₃)₄", "formula": "ZrC₄H₁₂O₄", "bonded_neighbours_Å": {"Zr1": "O12 1.93, O2 1.93, O7 1.93, O17 1.93"}, "bader_charges_e": {"Zr1": 2.62, "O2": -1.26, "O7": -1.26, "O12": -1.26, "O17": -1.26}, "homo_lumo_gap_eV": {"r²SCAN+rVV10": 6.1, "HSE06-D3(BJ)": 6.6}, "positions_Å": "Zr1 9.77 9.35 9.48; O2 11.08 10.72 9.08; C3 12.01 11.71 8.78; H4 12.29 11.67 7.72; H5 11.59 12.70 8.98; H6 12.91 11.59 9.38; O7 9.56 8.19 7.95; C8 9.42 7.35 6.85; H9 10.17 7.58 6.08; H10 9.55 6.30 7.14; H11 8.42 7.46 6.40; O12 8.07 10.18 9.90; C13 6.85 10.77 10.19; H14 6.09 10.46 9.46; H15 6.51 10.48 11.19; H16 6.93 11.86 10.16; O17 10.37 8.31 11.00; C18 10.79 7.57 12.10; H19 11.77 7.91 12.44; H20 10.08 7.67 12.92; H21 10.87 6.51 11.84"}, {"state": "ZrF₄", "formula": "ZrF₄", "bonded_neighbours_Å": {"Zr1": "F5 1.90, F3 1.90, F2 1.90, F4 1.90"}, "bader_charges_e": {"Zr1": 2.75, "F5": -0.69}}, {"state": "Si(CH₃)₃(OCH₃)", "formula": "SiC₄H₁₂O", "bonded_neighbours_Å": {"Si1": "O14 1.65, C6 1.86, C10 1.87, C2 1.87"}, "bader_charges_e": {"Si1": 3.05, "C10": -0.73, "O14": -1.42}}, {"state": "SiF(CH₃)₃", "formula": "SiC₃H₉F", "bonded_neighbours_Å": {"Si1": "F2 1.61, C11 1.86, C3 1.86, C7 1.86"}, "bader_charges_e": {"Si1": 3.06, "F2": -0.88, "C11": -0.75}}]}, "run_times": ["r²SCAN+rVV10 relaxation in our DFT code, with the learned potential PET-MAD choosing the steps, 19 runs (130 to 151 atoms): 48 to 379 s each on 16 vCPUs (AMD EPYC, Intel Xeon).", "r²SCAN+rVV10 single point in our DFT code, with a search for lower electronic states, 19 runs (130 to 151 atoms): 89 to 499 s each on 16 vCPUs (AMD EPYC, Intel Xeon, Intel Xeon 6975P-C).", "search for low forms with the learned potential PET-MAD and D3(BJ), 11 runs (130 to 151 atoms): 2,044 to 3,767 s each on 16 vCPUs (AMD EPYC, Intel Xeon).", "search for low forms with the learned potential PET-MAD and D3(BJ) (135 atoms): 2,997 s on 32 vCPUs (AMD EPYC).", "rev-vdW-DF2 single point in our DFT code, with a search for lower electronic states, 5 runs (130 to 151 atoms): 48 to 129 s each on 16 vCPUs (AMD EPYC, Intel Xeon, Intel Xeon 6975P-C).", "RPBE single point in our DFT code, with a search for lower electronic states, 5 runs (130 to 151 atoms): 39 to 336 s each on 16 vCPUs (AMD EPYC, AMD EPYC 9755, Intel Xeon).", "HSE06-D3(BJ) single point in our DFT code, with a search for lower electronic states, 3 runs (130 to 135 atoms): 20 to 23 s each on one H200.", "ωB97M-V single point in our DFT code, with a search for lower electronic states, 3 runs (135 to 151 atoms): 58 to 76 s each on one H100.", "HSE06-D3(BJ) single point in our DFT code, with a search for lower electronic states, 2 runs (147 to 151 atoms): 24 s each on one H100.", "search for a molecule's low forms with the learned potential OrbMol-v2, 6 runs (2 to 21 atoms): 9 to 75 s each on 8 vCPUs (AMD EPYC, Intel Xeon).", "r²SCAN+rVV10 relaxation of a molecule in our DFT code, with the learned potential OrbMol-v2 choosing the steps, 6 runs (2 to 21 atoms): 12 to 54 s each on 16 vCPUs (AMD EPYC, Intel Xeon).", "r²SCAN+rVV10 single point of a molecule in our DFT code, with a search for lower electronic states, 5 runs (2 to 18 atoms): 32 to 57 s each on 8 vCPUs (AMD EPYC).", "rev-vdW-DF2 single point of a molecule in our DFT code, with a search for lower electronic states, 5 runs (2 to 18 atoms): 18 to 36 s each on 8 vCPUs (AMD EPYC).", "RPBE single point of a molecule in our DFT code, with a search for lower electronic states, 5 runs (2 to 18 atoms): 9 to 18 s each on 8 vCPUs (AMD EPYC).", "HSE06-D3(BJ) single point of a molecule in our DFT code, with a search for lower electronic states, 3 runs (2 to 14 atoms): 19 to 38 s each on 8 vCPUs (AMD EPYC).", "ωB97M-V single point of a molecule in our DFT code, with a search for lower electronic states, 2 runs (2 to 6 atoms): 66 to 80 s each on 8 vCPUs (AMD EPYC).", "ωB97M-V single point in our DFT code, with a search for lower electronic states, 2 runs (130 atoms): 57 to 63 s each on one H200.", "r²SCAN+rVV10 single point of a molecule in our DFT code, with a search for lower electronic states (21 atoms): 46 s on 16 vCPUs (AMD EPYC).", "rev-vdW-DF2 single point of a molecule in our DFT code, with a search for lower electronic states (21 atoms): 27 s on 16 vCPUs (AMD EPYC).", "RPBE single point of a molecule in our DFT code, with a search for lower electronic states (21 atoms): 28 s on 16 vCPUs (Intel Xeon).", "HSE06-D3(BJ) single point of a molecule in our DFT code, with a search for lower electronic states (21 atoms): 76 s on 16 vCPUs (Intel Xeon).", "ωB97M-V single point of a molecule in our DFT code, with a search for lower electronic states (21 atoms): 381 s on 16 vCPUs (Intel Xeon).", "HSE06-D3(BJ) single point of a molecule in our DFT code, with a search for lower electronic states, 2 runs (5 to 18 atoms): 10 to 12 s each on one H200.", "ωB97M-V single point of a molecule in our DFT code, with a search for lower electronic states, 3 runs (5 to 18 atoms): 14 to 20 s each on one H200.", "a run of our DFT code that needed more memory (14 atoms): 55 s on 8 vCPUs (AMD EPYC).", "r²SCAN+rVV10 single point of the bulk crystal in our DFT code, with a search for lower electronic states (30 atoms): 18 s on 16 vCPUs (AMD EPYC).", "rev-vdW-DF2 single point of the bulk crystal in our DFT code, with a search for lower electronic states (30 atoms): 11 s on 16 vCPUs (AMD EPYC).", "RPBE single point of the bulk crystal in our DFT code, with a search for lower electronic states (30 atoms): 10 s on 16 vCPUs (AMD EPYC).", "HSE06-D3(BJ) single point of the bulk crystal in our DFT code, with a search for lower electronic states (30 atoms): 23 s on one H200.", "ωB97M-V single point of the bulk crystal in our DFT code, with a search for lower electronic states (30 atoms): 36 s on one H200."]}